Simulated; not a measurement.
{"formula": "Y5NiBi2", "space_group": "Pnma", "property": "electric field gradients and quadrupole couplings", "method": {"name": "r²SCAN+rVV10", "program": "our DFT code", "known_error": "In our tests on 74 crystals, none a known magnet or with a U, 83 quadrupole couplings lay typically 10% from the measured ones, but small ones can be far off, and in four salts with nearly degenerate d orbitals Fe's Mössbauer splittings were mostly 1.6 to 3 times too large."}, "notes": ["The gradients are for atoms at rest. Vzz is the tensor's principal value of largest size. A coupling is the size of eQVzz/h, for the isotope's tabulated quadrupole moment Q (Stone, IAEA, INDC(NDS)-0833, 2021, and for Bi arXiv:2503.19488). A site's number counts its element's sites in the structure's order. The gradients are calculated with harder PAW data than usual, which can change the gradients at elements other than Bi by about a tenth.", "Spin–orbit coupling is left out, which can move the gradients at and beside Bi. In our tests it moved some heavy elements' by next to nothing, and Bi's in Bi₂Se₃ by over half.", "The gradient at Ni is less sure than the known error says. In our repeats of gradients over 0.3 × 10²¹ V/m² that passed our other checks, our DFT code's and VASP's sizes differed by over a quarter at 17 of 48 sites of Ni and 12 of 44 of Ir, against 4% of all others.", "The gradients are those of the magnetic state, whose order, uneven filling of the orbitals or slight distortion can give a site a gradient or an asymmetry that the structure's symmetry forbids. Where it makes a site's atoms differ, the largest is given. An NQR line leaves out the hyperfine field of that order, which would split it.", "The remaining notes are on the crystal's structure and ground state.", "r²SCAN+rVV10 can give a metal moments that are too large, or that the real one lacks, and can choose the wrong order."], "caution": "Some of these results are doubtful; see the notes after them.", "values": {"sites": {"Y1": {"Vzz_1e21_V_per_m2": 2.64, "asymmetry": 0.58}, "Y2": {"Vzz_1e21_V_per_m2": -4.65, "asymmetry": 0.27}, "Y3": {"Vzz_1e21_V_per_m2": -5.0, "asymmetry": 0.15}, "Y4": {"Vzz_1e21_V_per_m2": -5.58, "asymmetry": 0.84}, "Ni": {"Vzz_1e21_V_per_m2": -3.19, "asymmetry": 0.18, "isotope": "61Ni", "quadrupole_coupling_size_MHz": 12.5, "highest_NQR_line_MHz": 6.29}, "Bi": {"Vzz_1e21_V_per_m2": -14.0, "asymmetry": 0.74, "Vzz_axis": "at 45° to its shortest bond (to Y)", "isotope": "209Bi", "quadrupole_coupling_size_MHz": 143, "highest_NQR_line_MHz": 22.7}}}, "structure": {"cell": {"a": 12.305, "b": 8.842, "c": 8.058}, "sites": [["Y", "4c", 0.0014, 0.25, 0.0463], ["Y", "4c", 0.1897, 0.25, 0.625], ["Y", "4c", 0.2976, 0.25, 0.1575], ["Y", "8d", 0.0658, 0.538, 0.3218], ["Ni", "4c", 0.0106, 0.25, 0.4265], ["Bi", "8d", 0.1738, 0.0076, 0.9325]], "relaxed_in": "r²SCAN+rVV10", "starting_structure": "a calculated one from the Alexandria database"}, "ground_state": {"method": "r²SCAN+rVV10", "program": "our DFT code", "energy_above_hull_meV_per_atom": 0, "magnetic_order": "ferromagnetic", "kind_of_order_is_decided_in_this_method": false}, "notes_on_the_results": {"notes": ["By Löwdin's projections, Bi's p orbital along the axis of Vzz holds 1.31 electrons, and the two across it 1.30 each on average. These counts move charge from anions to cations, so they compare only between sites with like neighbours, and to about 0.03 electron. In our tests an imbalance of under 0.2 electron followed the gradient poorly.", "At Y1, Y2, Y3, Y4 and Ni, a coarser mesh of k-points may change the gradient by up to a quarter, or by 0.04 × 10²¹ V/m² where it is small.", "Where the asymmetry is near 1, Vzz's sign and axis say little."]}, "run_times": {"this_property": ["Our DFT code, r²SCAN+rVV10 single point with electric field gradients, 2 runs (32 atoms, spin-polarised, 800 eV cutoff): 16 min (72 k-points) and 20 min (120 k-points) on 16 vCPUs (Intel Xeon).", "Our DFT code, r²SCAN+rVV10 single point (32 atoms, 96 k-points, spin-polarised): 6.5 min on 16 vCPUs (Intel Xeon).", "Together these used 11 vCPU-hours."]}}